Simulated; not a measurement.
{"material": "amorphous SiO₂/largely crystalline HfO₂ with an oxide layer of 50% Al and 50% Ca", "family": "dipole layers between amorphous silica and largely crystalline hafnia", "design": {"dopant": "Ca", "codopant": "Al", "share": 50}, "added_cations_1e14_per_cm2": {"Al": 3.63, "Ca": 3.63}, "method": "Learned potentials made this structure. NEP89 quenched the two films, and PET-MAD relaxed them, and then, with every mass set to 25 u, melted the middle of the stack at 5000 K, held it at 3200 K for 4.5 ps, cooled it to 1400 K in 9 ps and then to 100 K, and relaxed it. r²SCAN at 500 eV (PAW, Γ point, dipole correction) then relaxed it for up to 12 steps, towards 0.12 eV/Å. Atoms tagged 0 stayed where the potentials put them, and those tagged 2 moved as one body. The undoped stacks' and crystalline oxides' values were calculated beforehand in the DFT code, with the same PAW files. A threshold shift is the vacuum step of a blank, which is the same stack with a layer of HfO₂, less this stack's.", "check_against_measurements": "This method missed its check: for six elements, differences between mean shifts were 0.32 V off, where 0.25 was allowed and predicting no change gives 0.44. That supports a large change's direction, and not its size. The other quantities are unchecked. Measured with Al alone, in other stacks: +40 mV for each 10¹⁴/cm² (Suarez-Segovia et al., IEEE Electron Device Letters), and +0.12 V for 0.56 nm of its oxide (Zheng et al., IEEE Transactions on Electron Devices, 2022). No measured shift was compared for Ca.", "limits": "There is no silicon channel, gate metal or fixed charge, and the layer was put at the interface by hand. The potentials have no explicit long-range electrostatics. PET-MAD's energies favour large dipoles more than r²SCAN's do, so it probably exaggerates differences between layers. The slab's free faces can set its gap. The melt's height is fixed by an assumed volume for each oxide, which the added thickness mostly repeats.", "note": "This is one small glass. Its step scatters from glass to glass by 0.6 to 1.2 V, depending on the layer, so only the mean of many is a prediction. A state's shares are as the DFT code divides it among the atoms, and another division would give other shares.", "zero_of_the_shifts": "The blank only adds HfO₂ to HfO₂, which should shift nothing, yet its vacuum step lies 0.26 ± 0.05 V from that of the stack with no layer, for an unknown cause. So the zero of these shifts is unsure by about that much, and those from the blank were mostly more negative than the measured ones.", "threshold_shift_of_all_cells_V": {"mean": -0.407, "standard_error": 0.08, "cells": 128, "mean_from_the_stack_with_no_layer": -0.143}, "r2SCAN": {"vacuum_step_hafnia_less_silica_eV": -0.909, "slab_gap_eV": 4.429, "highest_filled_state_shares": {"O": 0.95, "Si": 0.0, "Hf": 0.05, "Ca": 0.0, "Al": 0.0}, "lowest_empty_state_shares": {"O": 0.43, "Si": 0.02, "Hf": 0.54, "Ca": 0.01, "Al": 0.0}, "threshold_shift_V": -0.506, "largest_force_left_eV_per_angstrom": 0.113, "dopants": {"Al": {"effective_coordination_number": 3.93, "oxygen_bond_angstrom": 1.753, "share_of_its_oxygens_on_Si": 0.38, "share_of_its_oxygens_on_Hf": 0.46}, "Ca": {"effective_coordination_number": 3.68, "oxygen_bond_angstrom": 2.308, "share_of_its_oxygens_on_Si": 0.56, "share_of_its_oxygens_on_Hf": 0.5}}, "Si_O_Si_bridges": 41, "oxygens_on_one_Si": 14, "O_O_bonds": 0}, "structure_from_the_learned_potentials": {"cell_angstrom": [10.5, 10.5, 28.0], "elements": "O O O O O Si Si O Si Si Si O Si Si O O O Si O Si Si O O Si Si Si O O O O O Si O O O O O O O O Si O O O Si O O O O O O O O Si O O O Si Si O Si Si Si O Si O Si O O O O O Hf O O O Hf O Hf O O O O O O O Hf O O O Hf Hf O O O O Hf O O O O O O Hf Hf O Hf O Hf O O Hf O O Hf Hf O O Hf O Hf O Hf O Hf O Hf O O Hf O Hf O O Hf O O O O O O O Hf Hf Ca O Al Al O Al O O O Ca Ca O O O Al O Ca O", "tags": "101011000000111100101101001100010011001110100001010111001011010010110110211222221212112212212221212111111112222111222112211211122212121221211211111111111111111111", "positions_angstrom": [[9.7, 7.616, 10.334], [6.463, 9.793, 5.015], [8.363, 5.899, 11.999], [7.145, 3.904, 5.396], [4.678, 1.751, 11.01], [9.251, 0.907, 8.736], [5.062, 9.721, 5.853], [4.737, 3.018, 5.939], [2.286, 0.317, 5.933], [1.471, 7.931, 7.202], [6.609, 5.971, 8.288], [3.157, 4.156, 7.669], [3.842, 3.121, 15.295], [9.702, 6.132, 11.08], [1.227, 8.288, 8.81], [5.658, 5.795, 12.418], [5.326, 6.929, 7.914], [5.747, 4.28, 6.131], [3.135, 0.17, 12.665], [3.699, 2.698, 7.129], [0.197, 8.834, 9.94], [4.082, 3.995, 14.013], [3.79, 0.089, 5.297], [7.709, 4.011, 15.917], [8.681, 3.822, 5.964], [6.807, 9.943, 8.282], [9.873, 10.16, 9.567], [5.108, 9.658, 11.448], [4.597, 8.189, 5.743], [6.177, 4.528, 7.682], [0.676, 4.201, 8.308], [3.616, 1.962, 9.802], [8.748, 3.639, 7.584], [8.982, 10.395, 5.076], [0.55, 6.218, 11.941], [6.717, 6.005, 9.918], [1.889, 9.407, 6.644], [8.011, 6.479, 7.568], [9.626, 2.283, 9.562], [7.626, 0.81, 8.662], [2.192, 4.465, 8.935], [4.516, 2.015, 8.348], [8.32, 5.486, 15.623], [9.978, 0.842, 7.292], [9.97, 1.032, 5.676], [5.452, 10.163, 7.392], [8.366, 7.775, 5.253], [2.674, 3.259, 9.954], [2.732, 6.909, 6.949], [0.805, 1.208, 12.586], [0.962, 0.732, 5.069], [5.651, 0.962, 13.305], [2.47, 0.789, 10.206], [1.822, 0.316, 11.641], [9.45, 2.54, 5.317], [2.49, 1.681, 6.806], [6.95, 7.934, 11.894], [7.912, 9.303, 5.594], [6.699, 9.338, 11.137], [6.639, 9.002, 9.545], [9.066, 6.73, 6.308], [6.856, 6.341, 11.521], [4.341, 6.862, 6.604], [4.889, 5.607, 5.699], [4.682, 0.562, 12.121], [9.337, 5.275, 5.626], [9.741, 3.792, 8.872], [7.694, 10.493, 11.523], [0.046, 7.358, 6.638], [2.385, 5.85, 9.622], [9.47, 4.901, 10.015], [7.828, 9.237, 7.228], [9.588, 9.347, 21.445], [1.115, 7.256, 17.707], [4.095, 2.173, 19.286], [0.201, 0.597, 21.166], [6.919, 7.597, 22.536], [5.768, 2.347, 22.975], [4.328, 2.345, 21.456], [2.96, 9.338, 22.918], [9.349, 9.342, 19.314], [0.516, 5.847, 22.981], [10.478, 1.992, 15.316], [5.768, 5.85, 22.975], [6.637, 5.795, 18.926], [9.437, 2.354, 19.258], [6.92, 4.098, 22.541], [2.959, 5.842, 22.929], [4.158, 9.282, 19.308], [0.201, 4.095, 21.169], [9.585, 2.347, 21.448], [2.813, 7.63, 18.813], [2.923, 0.595, 20.97], [5.448, 4.095, 21.159], [2.96, 2.338, 22.934], [6.403, 4.145, 17.0], [9.587, 5.847, 21.444], [1.46, 1.392, 17.948], [0.516, 2.344, 22.985], [8.691, 3.505, 17.139], [7.532, 2.842, 14.841], [6.795, 2.409, 19.062], [0.959, 3.991, 13.454], [6.623, 0.846, 15.027], [10.312, 6.033, 16.593], [9.13, 7.768, 17.15], [0.119, 9.122, 17.708], [5.45, 7.593, 21.15], [4.331, 5.843, 21.455], [2.926, 7.583, 20.97], [8.207, 2.351, 22.913], [7.899, 7.504, 18.806], [8.485, 0.178, 14.466], [3.974, 5.996, 19.054], [1.668, 7.592, 22.554], [1.666, 4.092, 22.561], [8.176, 4.097, 20.956], [0.541, 6.402, 14.9], [5.114, 5.935, 17.321], [8.176, 0.601, 20.956], [6.917, 0.598, 22.539], [9.195, 5.814, 19.171], [2.872, 0.537, 18.934], [8.207, 9.348, 22.906], [5.235, 2.361, 17.677], [3.95, 7.831, 17.163], [8.012, 0.657, 18.817], [2.924, 4.085, 20.977], [0.517, 9.345, 22.982], [4.333, 9.343, 21.447], [9.362, 0.465, 17.244], [1.668, 0.593, 22.557], [5.235, 6.189, 15.254], [0.204, 7.598, 21.16], [7.843, 4.183, 18.93], [5.768, 9.347, 22.968], [8.208, 5.851, 22.908], [1.629, 9.386, 18.978], [8.178, 7.595, 20.953], [5.033, 2.036, 15.603], [6.486, 7.519, 17.227], [5.446, 0.597, 21.154], [0.039, 2.589, 17.426], [5.424, 9.326, 17.475], [7.078, 7.452, 15.019], [6.887, 9.401, 18.901], [4.473, 5.654, 13.741], [1.282, 5.676, 13.486], [1.172, 9.321, 11.239], [9.854, 0.365, 15.519], [4.019, 0.401, 17.274], [3.899, 3.871, 16.771], [5.769, 9.527, 15.436], [2.662, 7.204, 11.178], [2.966, 10.363, 15.288], [0.718, 4.37, 17.151], [6.629, 0.796, 17.18], [2.931, 6.37, 13.239], [1.141, 2.439, 14.025], [2.592, 2.094, 14.964], [8.832, 1.447, 12.495], [0.71, 9.772, 15.823]]}, "structure_after_r2SCAN": {"cell_angstrom": [10.5, 10.5, 28.0], "elements": "O O O O O Si Si O Si Si Si O Si Si O O O Si O Si Si O O Si Si Si O O O O O Si O O O O O O O O Si O O O Si O O O O O O O O Si O O O Si Si O Si Si Si O Si O Si O O O O O Hf O O O Hf O Hf O O O O O O O Hf O O O Hf Hf O O O O Hf O O O O O O Hf Hf O Hf O Hf O O Hf O O Hf Hf O O Hf O Hf O Hf O Hf O Hf O O Hf O Hf O O Hf O O O O O O O Hf Hf Ca O Al Al O Al O O O Ca Ca O O O Al O Ca O", "tags": "101011000000111100101101001100010011001110100001010111001011010010110110211222221212112212212221212111111112222111222112211211122212121221211211111111111111111111", "positions_angstrom": [[9.635, 7.514, 10.28], [6.463, 9.793, 5.015], [8.373, 5.888, 12.017], [7.145, 3.904, 5.396], [4.568, 1.592, 10.996], [9.239, 0.87, 8.728], [5.062, 9.721, 5.853], [4.737, 3.018, 5.939], [2.286, 0.317, 5.933], [1.471, 7.931, 7.202], [6.609, 5.971, 8.288], [3.157, 4.156, 7.669], [3.969, 2.673, 15.011], [9.69, 6.053, 11.053], [1.192, 8.229, 8.785], [5.728, 5.583, 12.328], [5.326, 6.929, 7.914], [5.747, 4.28, 6.131], [3.014, -0.133, 12.468], [3.699, 2.698, 7.129], [0.114, 8.73, 9.876], [4.221, 3.522, 13.706], [3.79, 0.089, 5.297], [7.809, 3.406, 15.597], [8.681, 3.822, 5.964], [6.807, 9.943, 8.282], [9.814, 10.081, 9.531], [4.987, 9.46, 11.143], [4.597, 8.189, 5.743], [6.177, 4.528, 7.682], [0.676, 4.201, 8.308], [3.563, 1.877, 9.755], [8.748, 3.639, 7.584], [8.982, 10.395, 5.076], [0.556, 6.091, 11.875], [6.758, 5.951, 9.89], [1.889, 9.407, 6.644], [8.011, 6.479, 7.568], [9.651, 2.235, 9.539], [7.61, 0.816, 8.658], [2.193, 4.426, 8.94], [4.516, 2.015, 8.348], [8.433, 4.879, 15.352], [9.978, 0.842, 7.292], [9.97, 1.032, 5.676], [5.452, 10.163, 7.392], [8.366, 7.775, 5.253], [2.632, 3.179, 9.931], [2.732, 6.909, 6.949], [0.744, 1.04, 12.366], [0.962, 0.732, 5.069], [5.454, 0.428, 13.217], [2.408, 0.673, 10.044], [1.741, 0.149, 11.45], [9.45, 2.54, 5.317], [2.49, 1.681, 6.806], [6.85, 7.847, 11.86], [7.912, 9.303, 5.594], [6.634, 9.238, 11.063], [6.744, 8.909, 9.478], [9.066, 6.73, 6.308], [6.868, 6.263, 11.475], [4.341, 6.862, 6.604], [4.889, 5.607, 5.699], [4.545, 0.282, 11.955], [9.337, 5.275, 5.626], [9.748, 3.744, 8.863], [7.533, 10.449, 11.504], [0.046, 7.358, 6.638], [2.419, 5.802, 9.632], [9.42, 4.822, 10.015], [7.828, 9.237, 7.228], [9.655, 8.737, 21.102], [1.145, 6.65, 17.478], [4.147, 1.58, 18.954], [0.268, -0.013, 20.823], [6.986, 6.987, 22.194], [5.835, 1.737, 22.633], [4.396, 1.735, 21.113], [3.027, 8.728, 22.575], [9.424, 8.745, 18.969], [0.583, 5.237, 22.639], [10.532, 1.475, 15.023], [5.836, 5.24, 22.633], [6.716, 5.173, 18.641], [9.547, 1.741, 18.934], [6.987, 3.488, 22.199], [3.026, 5.232, 22.587], [4.225, 8.692, 18.977], [0.268, 3.485, 20.826], [9.652, 1.737, 21.105], [2.868, 7.029, 18.503], [2.99, -0.015, 20.628], [5.516, 3.485, 20.817], [3.027, 1.728, 22.592], [6.528, 3.551, 16.698], [9.654, 5.237, 21.102], [1.62, 0.756, 17.446], [0.583, 1.734, 22.642], [8.773, 2.818, 16.792], [7.616, 2.316, 14.434], [6.884, 1.814, 18.766], [0.907, 3.68, 13.26], [6.659, 0.228, 14.763], [10.364, 5.434, 16.387], [9.18, 7.195, 16.82], [0.184, 8.532, 17.354], [5.517, 6.983, 20.807], [4.398, 5.233, 21.112], [2.993, 6.973, 20.627], [8.274, 1.741, 22.571], [7.966, 6.915, 18.476], [8.529, -0.314, 14.197], [4.034, 5.402, 18.779], [1.735, 6.982, 22.212], [1.734, 3.482, 22.218], [8.243, 3.487, 20.614], [0.609, 6.014, 14.76], [5.176, 5.317, 17.057], [8.243, -0.009, 20.614], [6.984, -0.012, 22.196], [9.29, 5.202, 18.76], [2.96, -0.069, 18.582], [8.274, 8.738, 22.563], [5.336, 1.792, 17.401], [4.016, 7.216, 16.872], [8.094, 0.056, 18.487], [2.991, 3.475, 20.634], [0.584, 8.735, 22.64], [4.4, 8.733, 21.105], [9.456, -0.116, 16.932], [1.736, -0.017, 22.214], [5.308, 5.634, 15.04], [0.271, 6.988, 20.818], [7.936, 3.584, 18.585], [5.836, 8.737, 22.626], [8.275, 5.241, 22.566], [1.705, 8.811, 18.603], [8.245, 6.985, 20.611], [5.117, 1.552, 15.355], [6.564, 6.907, 16.951], [5.514, -0.013, 20.811], [0.15, 1.992, 17.148], [5.493, 8.693, 17.158], [7.189, 6.84, 14.734], [6.96, 8.814, 18.57], [4.504, 5.22, 13.539], [1.308, 5.345, 13.322], [1.095, 9.16, 11.15], [9.921, -0.168, 15.204], [4.136, -0.199, 16.94], [4.019, 3.408, 16.498], [5.951, 8.888, 15.152], [2.662, 7.138, 11.2], [2.887, 10.026, 15.061], [0.819, 3.764, 16.866], [6.715, 0.237, 16.866], [2.971, 5.951, 13.075], [1.17, 2.131, 13.815], [2.644, 1.75, 14.698], [8.798, 1.362, 12.519], [0.75, 9.213, 15.467]]}, "run_times": ["melt and quench of 2 cells with the learned potential PET-MAD, 64 runs (162 atoms): 1,917 to 4,628 s each on 4 vCPUs (AMD EPYC, Intel Xeon).", "r²SCAN relaxation, 128 runs (162 atoms): 103 to 1,247 s each on 16 vCPUs (AMD EPYC, Intel Xeon).", "HSE06 single point, 4 runs (162 atoms): 404 to 486 s each on 16 vCPUs (AMD EPYC)."]}